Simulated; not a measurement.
{"formula": "C4H6CdClN2O4P", "space_group": "P-1", "property": "phonon spectrum", "method": {"name": "harmonic phonons by finite displacements in r²SCAN+rVV10", "program": "The DFT code for the forces and phonopy 4.13 for the interpolation, with our own scripts for the force constants and sums", "known_error": "In our tests of r²SCAN on insulators without moments, the highest optical frequency at Γ, without any longitudinal shift, was typically 1.3% from the measured one (91 crystals) and the entropy at 298 K 1.2% (62), with nine in ten within about 6 and 4%, but one soft polar mode was 30% too low."}, "notes": ["The force constants are from frozen waves at 8 distinct wavevectors, on a superlattice that is at least 11 Å across.", "The LO–TO splitting is from Born charges and ε∞ found by perturbation theory with r²SCAN.", "The optical frequencies at Γ are without the shift of the longitudinal modes.", "The sums over the modes are given whether or not the crystal survives to each temperature, and leave out anharmonicity and thermal expansion.", "An instability between the calculated wavevectors could be missed, as could a weak one to a uniform strain.", "The Debye temperature is that of a Debye spectrum with the same mean frequency, and can lie far from the usual one, which rests on the sound waves.", "Wavevectors q are in the reciprocal axes of the conventional cell.", "The remaining notes are on the crystal's structure and ground state.", "The gap in r²SCAN+rVV10 is typically 20 to 30% too narrow, by our tests."], "caution": "Some of these results are doubtful; see the notes after them.", "values": {"has_imaginary_modes": null, "highest_frequency_cm-1": 3496, "optical_frequencies_at_gamma_cm-1": [42, 49, 89, 92, 97, 105, 116, 117, 119, 122, 125, 126, 128, 135, 141, 156, 160, 167, 178, 178, 183, 189, 190, 196, 202, 207, 211, 219, 228, 245, 247, 274, 274, 311, 314, 352, 368, 387, 401, 418, 425, 441, 455, 513, 519, 539, 541, 553, 574, 604, 621, 672, 673, 698, 707, 765, 766, 782, 782, 784, 785, 896, 900, 957, 958, 994, 995, 1024, 1027, 1047, 1057, 1057, 1069, 1070, 1080, 1087, 1089, 1148, 1149, 1198, 1198, 1204, 1204, 1250, 1258, 1305, 1306, 1390, 1400, 1427, 1428, 1491, 1491, 1554, 1555, 1622, 1622, 1651, 1651, 2443, 2457, 3173, 3174, 3186, 3188, 3198, 3198, 3422, 3430, 3450, 3469], "highest_longitudinal_frequency_at_gamma_cm-1": 3496, "frequencies_at_zone_boundary_cm-1": {"q = (0, 0, 1/2)": [16, 30, 33, 41, 50, 73, 95, 97, 101, 114, 114, 118, 121, 125, 129, 129, 140, 146, 159, 167, 169, 170, 180, 182, 185, 191, 202, 204, 210, 210, 228, 230, 246, 246, 274, 277, 311, 315, 358, 368, 387, 401, 419, 424, 451, 454, 513, 520, 541, 541, 556, 574, 614, 621, 673, 673, 698, 709, 765, 766, 782, 784, 785, 785, 897, 900, 958, 962, 994, 996, 1024, 1027, 1048, 1057, 1057, 1068, 1080, 1083, 1088, 1091, 1148, 1149, 1198, 1198, 1203, 1205, 1251, 1258, 1305, 1306, 1390, 1409, 1427, 1429, 1491, 1491, 1554, 1555, 1622, 1623, 1651, 1651, 2443, 2476, 3173, 3174, 3186, 3188, 3198, 3198, 3422, 3430, 3450, 3493], "q = (0, 1/2, 0)": [29, 44, 51, 66, 76, 76, 101, 101, 105, 114, 116, 123, 128, 129, 132, 136, 143, 144, 148, 149, 154, 170, 176, 178, 184, 187, 196, 201, 208, 211, 213, 230, 239, 243, 280, 284, 306, 315, 354, 360, 388, 406, 414, 422, 447, 453, 516, 522, 535, 536, 572, 584, 597, 617, 674, 674, 696, 707, 763, 769, 782, 782, 784, 786, 896, 900, 959, 961, 993, 996, 1024, 1027, 1050, 1057, 1058, 1062, 1083, 1084, 1090, 1091, 1149, 1152, 1198, 1202, 1204, 1205, 1249, 1258, 1305, 1308, 1392, 1395, 1427, 1429, 1491, 1492, 1555, 1557, 1623, 1623, 1646, 1657, 2432, 2464, 3174, 3174, 3187, 3187, 3198, 3198, 3424, 3436, 3450, 3463], "q = (0, 1/2, 1/2)": [29, 44, 53, 69, 74, 77, 97, 99, 106, 111, 119, 120, 125, 133, 135, 137, 141, 147, 151, 153, 160, 162, 176, 177, 180, 187, 197, 204, 207, 209, 210, 230, 240, 242, 281, 282, 307, 315, 354, 360, 387, 406, 414, 422, 448, 452, 515, 522, 534, 538, 570, 584, 600, 617, 674, 674, 697, 707, 764, 769, 782, 783, 785, 785, 897, 899, 958, 963, 994, 995, 1024, 1027, 1050, 1057, 1058, 1059, 1083, 1085, 1089, 1091, 1150, 1151, 1199, 1200, 1204, 1205, 1250, 1258, 1305, 1308, 1393, 1395, 1428, 1428, 1491, 1492, 1555, 1557, 1623, 1623, 1645, 1657, 2432, 2464, 3174, 3174, 3186, 3187, 3198, 3198, 3424, 3436, 3451, 3464], "q = (1/2, 1/2, 0)": [45, 54, 56, 64, 75, 78, 82, 92, 97, 103, 114, 121, 125, 129, 134, 140, 142, 152, 152, 153, 156, 163, 173, 182, 188, 189, 195, 200, 202, 209, 212, 225, 234, 245, 283, 287, 329, 337, 349, 357, 388, 399, 425, 430, 450, 454, 500, 504, 536, 537, 558, 571, 600, 611, 673, 673, 700, 707, 762, 768, 781, 781, 781, 783, 899, 900, 957, 959, 990, 992, 1023, 1028, 1051, 1057, 1058, 1062, 1066, 1080, 1087, 1087, 1162, 1178, 1200, 1202, 1203, 1210, 1250, 1258, 1306, 1308, 1399, 1406, 1427, 1428, 1491, 1492, 1555, 1555, 1622, 1623, 1651, 1651, 2472, 2519, 3173, 3174, 3187, 3187, 3198, 3198, 3421, 3432, 3450, 3462], "q = (1/2, 1/2, 1/2)": [46, 54, 59, 68, 74, 78, 85, 93, 96, 99, 109, 117, 118, 130, 135, 141, 148, 149, 155, 156, 161, 167, 170, 178, 185, 190, 193, 201, 206, 208, 210, 225, 234, 245, 284, 287, 329, 336, 349, 358, 388, 400, 424, 431, 449, 455, 500, 504, 535, 539, 558, 572, 599, 611, 673, 673, 699, 707, 762, 768, 779, 781, 781, 785, 899, 900, 957, 960, 990, 991, 1023, 1028, 1051, 1056, 1058, 1062, 1066, 1080, 1087, 1087, 1163, 1177, 1201, 1201, 1203, 1210, 1250, 1258, 1306, 1308, 1399, 1406, 1427, 1428, 1491, 1491, 1555, 1555, 1622, 1624, 1651, 1651, 2472, 2519, 3173, 3174, 3187, 3187, 3198, 3198, 3421, 3432, 3451, 3462], "q = (1/2, 0, 1/2)": [50, 64, 67, 72, 76, 85, 91, 99, 101, 106, 116, 122, 122, 134, 134, 137, 143, 143, 152, 155, 159, 169, 173, 178, 179, 184, 193, 195, 200, 202, 222, 225, 236, 246, 278, 279, 327, 335, 350, 357, 395, 405, 428, 433, 446, 450, 499, 501, 539, 541, 562, 568, 586, 615, 675, 675, 700, 707, 762, 766, 779, 781, 782, 784, 899, 900, 957, 960, 989, 992, 1024, 1028, 1046, 1052, 1058, 1060, 1068, 1082, 1084, 1090, 1165, 1183, 1197, 1199, 1202, 1204, 1251, 1259, 1306, 1308, 1400, 1405, 1426, 1430, 1492, 1493, 1556, 1557, 1622, 1623, 1645, 1655, 2476, 2526, 3173, 3174, 3186, 3188, 3198, 3198, 3425, 3430, 3451, 3462], "q = (1/2, 0, 0)": [54, 57, 72, 73, 76, 83, 92, 99, 103, 108, 117, 119, 127, 129, 132, 136, 139, 145, 150, 154, 162, 168, 172, 177, 179, 183, 193, 200, 200, 205, 219, 223, 242, 243, 277, 281, 328, 335, 351, 356, 396, 404, 426, 434, 445, 451, 499, 501, 539, 540, 561, 569, 586, 615, 675, 675, 700, 707, 762, 766, 781, 781, 782, 783, 899, 900, 957, 959, 990, 991, 1024, 1028, 1046, 1052, 1059, 1059, 1069, 1081, 1085, 1089, 1163, 1185, 1197, 1199, 1203, 1203, 1251, 1259, 1307, 1307, 1399, 1405, 1426, 1429, 1492, 1493, 1556, 1557, 1622, 1622, 1645, 1655, 2476, 2529, 3173, 3174, 3186, 3188, 3198, 3198, 3426, 3430, 3451, 3462]}, "dispersion_cm-1": {"(ζ, 0, 0)": {"ζ = 0": [0, 0, 0, 42, 49, 89, 92, 97, 105, 116, 117, 121, 122, 125, 126, 134, 137, "…", 3198, 3426, 3430, 3450, 3469], "ζ = 1/4*": [25, 35, 54, 67, 73, 82, 89, 94, 101, 107, 110, 123, 124, 128, 131, "…", 3198, 3426, 3430, 3451, 3465], "ζ = 1/2": [54, 57, 72, 73, 76, 83, 92, 99, 103, 108, 117, 119, 127, 129, 132, "…", 3198, 3426, 3429, 3451, 3462]}, "(0, ζ, 0)": {"ζ = 0": [0, 0, 0, 42, 49, 90, 92, 97, 105, 117, 118, 120, 122, 125, 126, 130, 140, "…", 3198, 3429, 3430, 3450, 3470], "ζ = 1/4*": [19, 30, 44, 59, 69, 82, 86, 93, 106, 115, 117, 119, 124, 127, 130, "…", 3198, 3426, 3434, 3450, 3467], "ζ = 1/2": [29, 44, 51, 66, 76, 76, 101, 101, 105, 114, 116, 123, 127, 129, 132, "…", 3198, 3198, 3424, 3436, 3450, 3463]}, "(0, 0, ζ)": {"ζ = 0": [0, 0, 0, 42, 49, 89, 92, 97, 105, 116, 117, 120, 122, 125, 126, 130, 139, "…", 3198, 3198, 3422, 3430, 3450, 3493], "ζ = 1/4*": [10, 16, 29, 42, 44, 85, 92, 97, 103, 114, 115, 119, 121, 125, 127, "…", 3198, 3198, 3422, 3430, 3450, 3493], "ζ = 1/2": [16, 30, 33, 41, 50, 73, 95, 97, 101, 114, 114, 118, 121, 125, 129, "…", 3198, 3198, 3422, 3430, 3450, 3493]}}, "density_of_states": {"bin_width_cm-1": 200, "percent_of_modes": [24, 12, 10, 10, 5, 12, 7, 6, 4, 0, 0, 0, 2, 0, 0, 5, 0, 4]}, "mean_frequency_cm-1": 929, "mean_frequency_by_element_cm-1": {"Cd": 114, "C": 866, "P": 610, "O": 462, "N": 723, "H": 1668, "Cl": 160}, "debye_temperature_of_the_mean_frequency_K": 1782, "widest_gap_cm-1": 775, "branch_groups": [{"branches": 34, "range_cm-1": [0, 248], "kinetic_energy_percent": {"O": 32, "Cd": 17, "Cl": 18, "C": 15}}, {"branches": 2, "range_cm-1": [273, 287], "kinetic_energy_percent": {"O": 38, "C": 36, "H": 12, "N": 12}}, {"branches": 2, "range_cm-1": [306, 339], "kinetic_energy_percent": {"O": 69, "C": 11}}, {"branches": 2, "range_cm-1": [348, 368], "kinetic_energy_percent": {"O": 49, "C": 26, "N": 13}}, {"branches": 2, "range_cm-1": [387, 406], "kinetic_energy_percent": {"O": 62, "C": 16, "N": 10}}, {"branches": 2, "range_cm-1": [414, 434], "kinetic_energy_percent": {"C": 33, "O": 32, "N": 18, "H": 14}}, {"branches": 2, "range_cm-1": [441, 456], "kinetic_energy_percent": {"N": 39, "O": 35, "C": 15}}, {"branches": 2, "range_cm-1": [499, 524], "kinetic_energy_percent": {"O": 66, "P": 20}}, {"branches": 2, "range_cm-1": [534, 543], "kinetic_energy_percent": {"C": 48, "O": 20, "N": 14}}, {"branches": 4, "range_cm-1": [553, 628], "kinetic_energy_percent": {"H": 47, "O": 23, "P": 23}}, {"branches": 2, "range_cm-1": [672, 675], "kinetic_energy_percent": {"N": 58, "C": 36}}, {"branches": 1, "range_cm-1": [696, 700], "kinetic_energy_percent": {"H": 94}}, {"branches": 1, "range_cm-1": [707, 712], "kinetic_energy_percent": {"H": 94}}, {"branches": 2, "range_cm-1": [762, 769], "kinetic_energy_percent": {"H": 85}}, {"branches": 4, "range_cm-1": [779, 787], "kinetic_energy_percent": {"C": 58, "N": 22, "H": 14}}, {"branches": 2, "range_cm-1": [896, 901], "kinetic_energy_percent": {"H": 79, "C": 19}}, {"branches": 2, "range_cm-1": [956, 969], "kinetic_energy_percent": {"O": 78, "P": 16}}, {"branches": 2, "range_cm-1": [989, 996], "kinetic_energy_percent": {"H": 76, "C": 23}}, {"branches": 2, "range_cm-1": [1023, 1028], "kinetic_energy_percent": {"H": 71, "C": 29}}, {"branches": 8, "range_cm-1": [1046, 1101], "kinetic_energy_percent": {"H": 34, "C": 23, "N": 17, "O": 17}}, {"branches": 2, "range_cm-1": [1148, 1185], "kinetic_energy_percent": {"O": 50, "P": 39}}, {"branches": 4, "range_cm-1": [1197, 1210], "kinetic_energy_percent": {"C": 51, "H": 36}}, {"branches": 2, "range_cm-1": [1249, 1259], "kinetic_energy_percent": {"C": 60, "N": 39}}, {"branches": 2, "range_cm-1": [1305, 1308], "kinetic_energy_percent": {"H": 67, "C": 22, "N": 11}}, {"branches": 2, "range_cm-1": [1390, 1409], "kinetic_energy_percent": {"H": 95}}, {"branches": 2, "range_cm-1": [1426, 1432], "kinetic_energy_percent": {"H": 52, "C": 29, "N": 18}}, {"branches": 2, "range_cm-1": [1491, 1493], "kinetic_energy_percent": {"C": 47, "H": 42, "N": 10}}, {"branches": 2, "range_cm-1": [1554, 1557], "kinetic_energy_percent": {"C": 52, "N": 42}}, {"branches": 2, "range_cm-1": [1622, 1624], "kinetic_energy_percent": {"C": 74, "H": 16}}, {"branches": 2, "range_cm-1": [1645, 1657], "kinetic_energy_percent": {"H": 93}}, {"branches": 2, "range_cm-1": [2432, 2532], "kinetic_energy_percent": {"H": 92}}, {"branches": 2, "range_cm-1": [3173, 3174], "kinetic_energy_percent": {"H": 92}}, {"branches": 2, "range_cm-1": [3186, 3188], "kinetic_energy_percent": {"H": 91}}, {"branches": 2, "range_cm-1": [3198, 3199], "kinetic_energy_percent": {"H": 91}}, {"branches": 2, "range_cm-1": [3421, 3436], "kinetic_energy_percent": {"H": 95}}, {"branches": 1, "range_cm-1": [3450, 3451], "kinetic_energy_percent": {"H": 93}}, {"branches": 1, "range_cm-1": [3461, 3496], "kinetic_energy_percent": {"H": 93}}], "zero_point_energy_meV_per_atom": 172.8, "vibrational_free_energy_meV_per_atom": {"50 K": 173, "100 K": 171, "200 K": 164, "298 K": 152, "600 K": 93, "1000 K": -27}, "vibrational_entropy_J_per_K_mol_atoms": {"50 K": 1.4, "100 K": 4.2, "200 K": 9.4, "298 K": 13.6, "600 K": 23.8, "1000 K": 33.5}, "isochoric_heat_capacity_J_per_K_mol_atoms": {"50 K": 2.6, "100 K": 5.7, "200 K": 9.2, "298 K": 11.9, "600 K": 17.4, "1000 K": 20.6}, "isochoric_specific_heat_at_298_K_J_per_g_K": 0.695, "mean_on_site_force_constant_N_per_m": {"Cd": 114, "C": 792, "P": 977, "O": 420, "N": 627, "H": 232, "Cl": 60}, "rms_displacement_along_one_axis_at_298_K_Å": null, "rms_displacement_along_one_axis_at_0_K_Å": null, "rms_displacement_by_axis_at_298_K_Å": null}, "structure": {"cell": {"a": 5.633, "b": 6.894, "c": 11.432, "alpha": 78.14, "beta": 76.51, "gamma": 72.62}, "sites": [["Cd", "2i", 0.0014, 0.4657, 0.1793], ["C", "2i", 0.3172, 0.0641, 0.74], ["C", "2i", 0.3094, 0.9882, 0.1395], ["C", "2i", 0.4823, 0.1131, 0.2611], ["C", "2i", 0.4923, 0.1885, 0.8599], ["P", "2i", 0.4611, 0.3178, 0.3444], ["O", "2i", 0.0825, 0.7863, 0.4516], ["O", "2i", 0.2759, 0.6617, 0.6649], ["O", "2i", 0.2666, 0.5023, 0.2945], ["O", "2i", 0.3668, 0.2422, 0.4807], ["N", "2i", 0.3049, 0.2139, 0.8004], ["N", "2i", 0.2977, 0.1383, 0.1993], ["H", "2i", 0.1675, 0.7499, 0.5218], ["H", "2i", 0.1675, 0.6799, 0.3992], ["H", "2i", 0.1606, 0.0109, 0.0888], ["H", "2i", 0.164, 0.0817, 0.6932], ["H", "2i", 0.1815, 0.2329, 0.5036], ["H", "2i", 0.483, 0.3096, 0.9093], ["Cl", "2i", 0.1919, 0.6619, 0.9723]], "relaxed_in": "r²SCAN+rVV10", "starting_structure": "a measured one from the Crystallography Open Database"}, "ground_state": {"method": "r²SCAN+rVV10", "program": "dft", "energy_above_hull_meV_per_atom": 207, "magnetic_order": "none"}, "notes_on_the_results": {"notes": ["No mode is imaginary at the wavevectors that were calculated. Between them the interpolation dips to 8i cm⁻¹ in a few modes, which is probably its own error.", "The mode of 16 cm⁻¹ at q = (0, 0, 1/2) is within the calculation's noise of zero, and so might be imaginary.", "The zone's boundary is listed only where a wave doubles the cell. The softest mode there has 36% of its kinetic energy on Cd, 21% on O, 13% on C and 11% on Cl, and moves the atoms mostly along a.", "The displacements are unsettled and may be far off, and the sums at 50 to 200 K are less sure than the rest, since they rest on the longest waves, which the interpolation makes too soft.", "The dispersion's lines are in the reciprocal axes of the conventional cell, and run from Γ up to the wave that doubles the primitive cell. A point with * is interpolated, which is least sure for the lowest branches, and can make a real mode imaginary. At ζ = 0 the longitudinal modes have their shift for that direction. Here the interpolation may well make the lowest modes too soft. Only the lowest and the highest modes are listed, and … stands for the rest."]}, "run_times": {"this_property": ["r²SCAN+rVV10 single point, 523 runs: from 12 s (38 atoms, 48 k-points) to 69 s (76 atoms, 24 k-points) on 16 vCPUs, summing to 4.9 h.", "r²SCAN DFPT permittivity and Born charges with their ground state (38 atoms, 24 k-points, further k-points of its own for the field's response): 42 s on 16 vCPUs (Intel Xeon).", "phonopy, phonon spectrum and thermal properties from given force constants (38 atoms): 83 s on 4 vCPUs (Intel Xeon).", "phonopy, phonon density of states from given force constants (38 atoms): 25 s on 4 vCPUs (Intel Xeon).", "phonopy, phonon dispersion from given force constants (38 atoms): 3 s on 4 vCPUs (Intel Xeon).", "Together these used 79 vCPU-hours."]}}